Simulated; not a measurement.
{"formula": "Sc3Zr3IrTe2", "space_group": "P-62m", "property": "electron–phonon coupling and superconductivity", "method": {"name": "An attempt at harmonic phonons and their coupling to the electrons by linear response in r²SCAN, without spin–orbit coupling, and then at the isotropic Eliashberg equations, with an assumed μ* of 0.13, the conventional value (arXiv:cond-mat/9604124), which we take at the phonons' root mean square energy", "program": "dft", "known_error": "In our tests, several metals that have been made had an imaginary phonon in PBEsol, and of the 48 that didn't, three had one in r²SCAN."}, "notes": ["The DFT code relaxed the crystal again in r²SCAN, where its volume is the same. Linear response gave its harmonic phonons and their coupling to the electrons, on a mesh that stands for a supercell 11 Å wide. The electrons' smearing of 0.4 eV, with which the phonons were calculated, can hide a weak charge-density wave. For the sums over the Fermi surface, the phonons and their coupling were interpolated onto a much denser mesh.", "Spin–orbit coupling is left out, which may matter with Ir."], "caution": "Some of these results are doubtful; see the notes after them.", "values": {"electron_phonon_coupling_lambda": null, "superconducting_temperature_K": null}, "structure": {"cell": {"a": 7.872, "c": 3.707}, "sites": [["Sc", "3f", 0.3984, 0, 0], ["Zr", "3g", 0.7537, 0, 0.5], ["Ir", "1a", 0, 0, 0], ["Te", "2d", "1/3", "2/3", 0.5]], "relaxed_in": "r²SCAN", "starting_structure": "a calculated one from the Open Quantum Materials Database"}, "ground_state": {"method": "r²SCAN", "program": "dft", "energy_above_hull_meV_per_atom": 21, "magnetic_order": "none"}, "notes_on_the_results": {"notes": ["No value is given. In r²SCAN it has an imaginary harmonic phonon, of 2.8i meV at q = (0.5, 0, 0.5) in the reciprocal axes of the cell that is given. The crystal may distort, or be held by its atoms' own motion, or the functional may be wrong. A mode this small can also come from too few k-points. In that phonon, Ir has 49% of the atoms' mean square displacement and Zr 41%. That displacement is 50% along c and 50% in the plane of a and b. Of the mean square motion between Ir and its nearest neighbours (Zr), 7% is along the bonds and the rest across them. There were 2 runs, in which the phonons' mesh, the k-points and the Fermi surface's mesh stood for supercells of the following widths. At 11, 33 and 89 Å, some phonons came out imaginary between the calculated wavevectors, and λ was 0.52. At 15, 30 and 104 Å, a calculated phonon was imaginary, at 2.8i meV. The last run that gave numbers is the one at 11, 33 and 89 Å.", "The run's numbers follow all the same. They may be far off.", "Coupling: λ = 0.52, with 0.67 states per eV per atom at r²SCAN's Fermi level. The phonons that couple have a logarithmic mean of 11.3 meV and a root mean square of 15.1 meV, so λ⟨ω²⟩ = 119 meV². That product goes inversely as the mass of the atoms that move, so it weighs light atoms most, and compares the strength of scattering only between crystals of like masses. The highest phonon is 27.8 meV.", "Phonons under 12.4 meV give half of λ. By wavevector, the 35% of the zone that couples most strongly gives half. The three lowest of the 27 branches give 44%. By the atoms that move, Sc gives 0.11, Zr gives 0.18, Ir gives 0.15 and Te gives 0.09.", "Transition: the isotropic Eliashberg equations give 1.0 K with an assumed repulsion of μ* = 0.13 at the phonons' root mean square energy, 1.7 K with 0.10 and 0.55 K with 0.16. McMillan's formula gives 1.2 K, and Allen and Dynes's 1.2 K.", "The anisotropic equations, which let the gap vary over the Fermi surface as it can in a clean crystal, and follow the density of states away from the Fermi level, give 1.2 K. At a quarter of that temperature, the middle 90% of the states at the Fermi level have gaps of 0.12 to 0.24 meV, a spread of 69% of their mean.", "The coupling makes the electrons 1 + λ = 1.52 times as heavy, and with that their heat capacity over the temperature is γ = 21.54 mJ/(mol K²) per formula unit. The bands alone give a plasma energy of E = 2.9 eV and a Fermi speed of v = 0.33 × 10⁶ m/s, in the mean over directions. Without defects, the London penetration depth is then ħc√(1 + λ)/E = 84 nm. Mitrović's fit gives a superconducting gap of Δ = 0.154 meV for the isotropic transition, and so a coherence length of ħv/(πΔ(1 + λ)) = 292 nm.", "With an eighth of the points on the mesh for the Fermi surface, λ comes out 2% higher, and the transition within 0.1 K. The full mesh's density of states is within 3% of the converged one. These numbers are from the run at 11, 33 and 89 Å. At q = (0, 0, 0.5) and q = (0.5, 0, 0.5) in the reciprocal axes of the cell that is given, where a distortion would double the primitive cell, the phonons are merely interpolated, so an instability there could be missed. The usual correction of the interpolated phonons, from a finer mesh of k-points, couldn't be had, so they are interpolated plainly, which can put λ a fifth or more off."]}, "run_times": {"this_property": ["r²SCAN single point, 2 runs (9 atoms): 9 s (54 k-points) and 25 s (637 k-points) on 4 vCPUs (Intel Xeon).", "r²SCAN relaxation (9 atoms, 250 k-points, 4 steps): 24 s on 4 vCPUs (Intel Xeon).", "r²SCAN DFPT electron–phonon coupling with its ground state, Boltzmann resistivity and Eliashberg equations (9 atoms, 324 k-points, 12-point q-mesh, 6,144-point fine k- and q-mesh): 8.4 min on 60 vCPUs (Intel Xeon).", "r²SCAN DFPT electron–phonon coupling with its ground state, Boltzmann resistivity and Eliashberg equations, stopped early after an imaginary phonon (9 atoms, 128 k-points, 16-point q-mesh): 2.6 min on 60 vCPUs (Intel Xeon).", "Together these used 11 vCPU-hours."]}}